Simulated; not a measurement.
{"what": "the Si 2p and O 1s XPS lines at a defect", "defect": "a dangling bond on Si, backed by two Ge and one O", "place": "0.4 Å into the Si₀.₇₅Ge₀.₂₅ from interface 4, the lower (001) face of Si₀.₇₅Ge₀.₂₅ under SiO₂", "stack": "HfO₂/SiO₂ on Si₀.₇₅Ge₀.₂₅(001)", "series": ["XPS lines: the dangling bonds of one stack, in a stack of HfO₂/SiO₂ on Si₀.₇₅Ge₀.₂₅(001)", "XPS lines: the dangling bond left at site 114 in a stack of HfO₂/SiO₂ on Si(001), and in stacks of the same bonding, by the channel's share of Ge"], "model": "The clean cell has 289 atoms and is 10.9 × 10.9 Å in the plane. It repeats 16 Å of Si₀.₇₅Ge₀.₂₅, 6 Å of amorphous SiO₂, 10 Å of amorphous HfO₂ and 6 Å of amorphous SiO₂, with no vacuum. The cell is a periodic stack of 16 Å of Si₀.₇₅Ge₀.₂₅(001), at Si's r²SCAN lattice in the plane, and 10 Å of amorphous HfO₂, of about 9.5 g/cm³, with 6 Å of amorphous SiO₂ between them on each side. The alloy is ordered, and its outermost plane on each face is all Si. The channel's two faces have 24 Si–O and 4 Si–H bonds, and 2 Si–Si between their own atoms. The film has just enough oxygen to close every shell. The learned potentials NEP89 and PET-MAD melted the film and cooled it over about 160 ps, with restraints that kept the faces' chosen bonds, the layers and a small dipole, and kept it from crystallising. It was chosen from several such quenches for a clean gap and a weak field in the channel, in r²SCAN, as HfO₂/SiO₂ on Si(001), whose elements were then changed. r²SCAN made and undid 12 defects in it, to let it settle, and relaxed its atoms and its period. A real interface has many local structures, and this is only one model.", "method": "XPS binding energies by ΔSCF in VASP 6.6.1, with plane waves to 420 eV and PAW potentials, in the screened hybrid HSE06, the meta-GGA r²SCAN and the GGA PBEsol, each self-consistent. A binding energy is the total energy with one core electron taken from one atom, less the ground state's, with the atoms held. The valence electrons relax about the hole. The hole is spherical and has no spin, and the other core electrons are frozen, so there are no multiplets, spin–orbit splittings, satellites or widths. The structures were relaxed beforehand in our DFT code's HSE06. The runs have the one k-point (¼, ¼, ¼). The electron leaves the cell, and the hole's periodic images are removed by this study's own solution of Komsa and Pasquarello's model, with the layers' calculated optical permittivities. That leaves a lone hole at its nearest interface, with the thick layer on each side going on for ever, and with any layer of under 8.5 Å between them as it is. No layer has free carriers. The defect has the lowest form that a search found near its site, from starts that were built by rule or proposed by learned potentials. It's named as it was built, and its bonds show what it became. Only a few of the added and near atoms have a hole. Most near ones were picked for a bond to an added atom or for the largest change of their potential in our DFT code, so they aren't typical. Each charge has the spin that a search for lower electronic states found in our DFT code, and keeps it with the hole. Of the charges that stayed at the defect, those given are up to three that HSE06 has lowest as the Fermi level crosses the gap of Si₀.₇₅Ge₀.₂₅, with the one at its top, and the neutral one of a bare O vacancy. None under −4 was tried, and those over +4 only for some impurities and added protons. The defect's own images are removed by that model too, with static permittivities, and its cell is lined up with the clean stack at the far atoms. The PAW files are Ge_d_GW, H, Hf_sv_GW, O and Si_GW. VASP's warning from BRMIX comes once, as a charged cell's run starts from neutral atoms' densities, and is harmless there. Where mixing didn't settle, a run went on by direct minimisation, and any error from FEXCP is that first try's.", "known_errors": "Against measurements, this study's HSE06 values (r²SCAN's at metals) were off on average by 0.32 eV (28.4%) in 55 shifts of atoms at interfaces or defects (with the right sign in 50 of the 51 of 0.3 eV or more), 0.33 eV (12.1%) in 16 shifts between layers (with the right sign in 16 of the 16 of 0.3 eV or more) and 0.42 eV (42% of a typical shift of 1 eV) in 38 lines counted from another element's or from a metal's Fermi level. Our marks are 25% with nine right signs in ten for each of the first two groups, and 0.5 eV for the third. By those, the first misses. Without GeO₂'s values, whose miss led us to change Ge's PAW file, the first group was 0.29 eV (26.6%) off, and the first misses. 49 more measured values have no calculated one. A measured peak's assignment to a bonding is itself often inferred, and some were measured on another shell, as Ga's and Ge's 3d. Of the shifts in the first two groups, Si's 36 were 0.20 eV (10.8%) off; O's 12 were 0.50 eV (32.1%) off. As a test of the frozen core, HSE06's shifts between gas molecules were set against all-electron ΔSCF in PySCF: Si 2p was, on average over 5 shifts, 0.26 eV (12%) too large; O 1s was, on average over 15 shifts, 0.02 eV (1%) off. In r²SCAN, a cell of twice the area moved six shifts in three clean stacks by up to 0.04 eV (4% of a shift of 1 eV), and a 4 × 4 mesh of k-points by up to 0.01. A shift between two layers includes this model's interface dipole. Its error can only be judged from the band offsets, which have the functional's own error too. In our DFT code's HSE06 its barrier for holes from amorphous HfO₂ into amorphous SiO₂, as a mean over its interfaces, is 0.54 eV (53%) under the median of 2 laboratories' measurements. Over this study's defects the size checks average 0.02, 0.03 and 0.07 eV at charges 0, ±1 and ±2 (about 9, 3 and 6% of the initial-state changes), though far-reaching forms have none. At ±3 and ±4, where few have one, the correction for the defect's images averages 0.4 eV (25%). No higher charge has one, so those are the least sure. ", "notes": ["An unpaired electron splits the lines of the atoms that it lies on, and the values are of the mean.", "A hole and its periodic images can pull an empty level under the filled ones, and the lowest state then has electrons in that level, which sudden photoemission need not put there. Where that happened or was likely, or the run didn't settle, the value is instead that of the state which direct minimisation reaches from the ground state's orbitals, with no empty bands, of which VASP warns. That is so in r²SCAN and PBEsol for O212 in the clean stack, O247 in the clean stack and O142 in the clean stack.", "No value is given where it wasn't run, as r²SCAN's hole had drawn electrons into an empty level. That is so in HSE06 for Si4 in charge 0.", "No value is given where the hole pulls an empty level under the filled ones, and draws electrons into it, which sudden photoemission need not do. That is so in r²SCAN and PBEsol for Si4 in charge 0, and in PBEsol for O110 in charge 0."], "conventions": "A shift is positive where the binding energy is higher, and counts from a layer's mean line in the clean stack: Si 2p from that of the Si₀.₇₅Ge₀.₂₅ and O 1s from that of the amorphous SiO₂ between interfaces 1 and 2. A mean line is that of the layer's regular inner atoms, with their mean initial state and the mean screening of up to three of them. A shift's initial-state part is that of the core's Kohn–Sham level in the ground state, and its final-state part is the rest, which comes from how the hole is screened. Each binding energy is calculated as a difference from the same line in a gas, and put on an absolute scale by the measured Si 2p at 107.3 eV in SiH₄ (as given in Ozaki, arXiv:1607.05544, 2016) and O 1s at 539.9 eV in H₂O (as given in Huang, J. Chem. Theory Comput., 20, 7990, 2024). A shift uses no measured value. The valence edge of Si₀.₇₅Ge₀.₂₅ is its bulk's, at the layer's middle in the clean stack, in each functional's own bands, and a crystal's includes spin–orbit coupling. Its distance from this cell's last filled level is our DFT code's, with r²SCAN's for PBEsol. A measurement from the Fermi level is higher by that level's height over the edge. An IAO charge is an atom's charge in our DFT code's intrinsic atomic orbitals, in HSE06, without the hole. Atoms keep their numbers in the clean stack. A depth counts from the plane that divides two layers, which an interface's own atoms can lie on either side of. Interface 1 is the upper (001) face of Si₀.₇₅Ge₀.₂₅ under SiO₂. Interface 2 is the first interface of SiO₂ with HfO₂. Interface 3 is the second interface of SiO₂ with HfO₂. Interface 4 is the lower (001) face of Si₀.₇₅Ge₀.₂₅ under SiO₂. Added atoms follow the last. A change is an atom's binding energy with the defect, less its own in the clean stack. Places in Å count from the defect's centre, with z across the layers. A size check is what a cell of twice the area, relaxed again, would add to a line's initial-state part, going by the potential at that atom in our DFT code's HSE06. The values don't include it.", "mean_lines_of_the_clean_stack": [{"line": "Si 2p", "layer": "Si₀.₇₅Ge₀.₂₅", "inner_atoms": 48, "of_which_a_hole_counts_in_the_mean": 1, "shift_eV": "the zero", "Si 2p binding energy from the valence edge of Si₀.₇₅Ge₀.₂₅, eV": {"HSE06": 99.41, "r²SCAN": 99.54, "PBEsol": 99.83}, "standard_deviation_of_their_initial_state_shifts_in_PBEsol_eV": 0.08, "slope_of_the_layer's_initial_state_shifts_along_z_in_PBEsol_eV_per_nm": 0.04, "part of the line that is screening by the other layers, in the continuum model, eV": 0.02}, {"line": "Si 2p", "layer": "amorphous SiO₂ between interfaces 1 and 2", "inner_atoms": 9, "of_which_a_hole_counts_in_the_mean": 3, "shift_eV": {"HSE06": 3.74, "r²SCAN": 3.82, "PBEsol": 3.44}, "Si 2p binding energy from the valence edge of Si₀.₇₅Ge₀.₂₅, eV": {"HSE06": 103.14, "r²SCAN": 103.36, "PBEsol": 103.27}, "standard_deviation_of_their_initial_state_shifts_in_PBEsol_eV": 0.21, "slope_of_the_layer's_initial_state_shifts_along_z_in_PBEsol_eV_per_nm": -0.34, "part of the line that is screening by the other layers, in the continuum model, eV": -0.55}, {"line": "O 1s", "layer": "amorphous SiO₂ between interfaces 1 and 2", "inner_atoms": 14, "of_which_a_hole_counts_in_the_mean": 3, "shift_eV": "the zero", "O 1s binding energy from the valence edge of Si₀.₇₅Ge₀.₂₅, eV": {"HSE06": 532.23, "r²SCAN": 532.53, "PBEsol": 532.67}, "standard_deviation_of_their_initial_state_shifts_in_PBEsol_eV": 0.16, "slope_of_the_layer's_initial_state_shifts_along_z_in_PBEsol_eV_per_nm": -0.34, "part of the line that is screening by the other layers, in the continuum model, eV": -0.55}, {"line": "O 1s", "layer": "amorphous HfO₂", "inner_atoms": 27, "of_which_a_hole_counts_in_the_mean": 3, "shift_eV": {"HSE06": -1.34, "r²SCAN": -1.39, "PBEsol": -1.31}, "O 1s binding energy from the valence edge of Si₀.₇₅Ge₀.₂₅, eV": {"HSE06": 530.89, "r²SCAN": 531.14, "PBEsol": 531.36}, "standard_deviation_of_their_initial_state_shifts_in_PBEsol_eV": 0.23, "slope_of_the_layer's_initial_state_shifts_along_z_in_PBEsol_eV_per_nm": 0.02, "part of the line that is screening by the other layers, in the continuum model, eV": 0.01}, {"line": "Si 2p", "layer": "amorphous SiO₂ between interfaces 3 and 4", "inner_atoms": 8, "of_which_a_hole_counts_in_the_mean": 3, "shift_eV": {"HSE06": 3.93, "r²SCAN": 4.02, "PBEsol": 3.61}, "Si 2p binding energy from the valence edge of Si₀.₇₅Ge₀.₂₅, eV": {"HSE06": 103.34, "r²SCAN": 103.55, "PBEsol": 103.44}, "standard_deviation_of_their_initial_state_shifts_in_PBEsol_eV": 0.53, "slope_of_the_layer's_initial_state_shifts_along_z_in_PBEsol_eV_per_nm": -0.11, "part of the line that is screening by the other layers, in the continuum model, eV": -0.56}, {"line": "O 1s", "layer": "amorphous SiO₂ between interfaces 3 and 4", "inner_atoms": 16, "of_which_a_hole_counts_in_the_mean": 3, "shift_eV": {"HSE06": 0.05, "r²SCAN": 0.04, "PBEsol": 0.03}, "O 1s binding energy from the valence edge of Si₀.₇₅Ge₀.₂₅, eV": {"HSE06": 532.28, "r²SCAN": 532.57, "PBEsol": 532.7}, "standard_deviation_of_their_initial_state_shifts_in_PBEsol_eV": 0.33, "slope_of_the_layer's_initial_state_shifts_along_z_in_PBEsol_eV_per_nm": -0.11, "part of the line that is screening by the other layers, in the continuum model, eV": -0.55}], "the_same_atoms_in_the_clean_stack": [{"atom": "Si4", "place": "0.4 Å into the Si₀.₇₅Ge₀.₂₅ from interface 4", "bonds_angstrom": {"H114": 1.486, "O110": 1.632, "Ge10": 2.356, "Ge15": 2.364}, "iao_charge": 0.73, "Si 2p shift, eV": {"HSE06": 1.06, "r²SCAN": 1.12, "PBEsol": 0.95}, "parts_of_PBEsol's_shift_eV": {"initial_state": 0.4, "final_state": 0.55}}, {"atom": "O110", "place": "0.1 Å into the amorphous SiO₂ from interface 4", "bonds_angstrom": {"Si4": 1.632, "Si3": 1.632}, "bond_angles_degrees": [145], "iao_charge": -0.9, "O 1s shift, eV": {"HSE06": -1.19, "r²SCAN": -1.17, "PBEsol": -1.14}, "parts_of_PBEsol's_shift_eV": {"initial_state": -0.15, "final_state": -0.99}}], "with_the_defect": [{"charge": "0", "net_spin_moment_mu_B": 1, "hirshfeld_spins_in_dft's_HSE06": {"Si4": 0.58}, "Fermi levels at which our DFT code's HSE06 has it lowest of the charges that stayed at the defect, in eV over the valence edge of Si₀.₇₅Ge₀.₂₅ where that layer comes nearest, in a gap of 0.91 eV": [0.0, 0.69], "place": "0.4 Å into the Si₀.₇₅Ge₀.₂₅ from interface 4", "atoms_with_a_hole": [{"atom": "Si4", "which": "0.0 Å from the defect's centre", "place": "0.4 Å into the Si₀.₇₅Ge₀.₂₅ from interface 4", "bonds_angstrom": {"O110": 1.636, "Ge10": 2.368, "Ge15": 2.374}, "bond_angles_degrees": [102, 104, 112], "iao_charge": 0.57, "size_check_eV": 0.0}, {"atom": "O110", "which": "1.6 Å from the defect's centre", "place": "at interface 4", "bonds_angstrom": {"Si3": 1.635, "Si4": 1.636}, "bond_angles_degrees": [147], "iao_charge": -0.89, "O 1s shift, eV": {"HSE06": -1.3, "r²SCAN": -1.29}, "change_eV": {"HSE06": -0.11, "r²SCAN": -0.11}, "size_check_eV": 0.0}], "near_atoms_angstrom": {"Si4": [0.0, 0.0, 0.0], "O110": [-1.14, -1.09, -0.44], "Ge10": [-1.26, 1.54, 1.28], "Ge15": [1.51, -1.24, 1.35], "Si3": [-2.08, -2.35, 0.02], "Si19": [-2.57, 0.1, 2.69], "Si20": [0.25, -2.62, 2.83], "Si18": [0.21, 2.85, 2.66], "Si7": [3.13, -2.43, 0.12], "Ge23": [2.94, 0.2, 2.69], "Si1": [-2.49, 3.23, 0.05], "O113": [-2.28, -3.15, -1.39], "O155": [-1.72, -1.42, -3.48], "O115": [2.97, 2.63, -1.23], "Si11": [-3.84, -1.28, 1.22], "Si12": [-1.01, -3.91, 1.35], "O117": [2.73, -3.05, -1.33]}, "PBEsol's initial-state changes of the near atoms' lines, with no hole, eV": {"Si4 2p": 0.06, "O110 1s": 0.07, "Ge10 2p": 0.03, "Ge15 2p": 0.0, "Si3 2p": 0.01, "Si19 2p": 0.01, "Si20 2p": 0.0, "Si18 2p": 0.0, "Si7 2p": -0.01, "Ge23 2p": 0.0, "Si1 2p": 0.0, "O113 1s": 0.02, "O155 1s": 0.0, "O115 1s": -0.02, "Si11 2p": 0.0, "Si12 2p": 0.0, "O117 1s": 0.0}}, {"charge": "−1", "net_spin_moment_mu_B": 0, "Fermi levels at which our DFT code's HSE06 has it lowest of the charges that stayed at the defect, in eV over the valence edge of Si₀.₇₅Ge₀.₂₅ where that layer comes nearest, in a gap of 0.91 eV": [0.7, 0.91], "place": "at interface 4", "atoms_with_a_hole": [{"atom": "Si4", "which": "0.0 Å from the defect's centre", "place": "at interface 4", "bonds_angstrom": {"O110": 1.689, "Ge10": 2.457, "Ge15": 2.469}, "bond_angles_degrees": [92, 95, 95], "iao_charge": 0.27, "Si 2p shift, eV": {"HSE06": -0.42, "r²SCAN": -0.34, "PBEsol": -0.29}, "parts_of_PBEsol's_shift_eV": {"initial_state": -0.62, "final_state": 0.33}, "change_eV": {"HSE06": -1.48, "r²SCAN": -1.46, "PBEsol": -1.25}, "parts_of_PBEsol's_change_eV": {"initial_state": -1.01, "final_state": -0.24}, "size_check_eV": 0.01}, {"atom": "O110", "which": "1.7 Å from the defect's centre", "place": "0.1 Å into the amorphous SiO₂ from interface 4", "bonds_angstrom": {"Si3": 1.61, "Si4": 1.689}, "bond_angles_degrees": [157], "iao_charge": -0.9, "O 1s shift, eV": {"HSE06": -2.23, "r²SCAN": -2.16, "PBEsol": -2.01}, "parts_of_PBEsol's_shift_eV": {"initial_state": -0.82, "final_state": -1.19}, "change_eV": {"HSE06": -1.04, "r²SCAN": -0.99, "PBEsol": -0.87}, "parts_of_PBEsol's_change_eV": {"initial_state": -0.67, "final_state": -0.2}, "size_check_eV": 0.0}], "near_atoms_angstrom": {"Si4": [0.0, 0.0, 0.0], "O110": [-1.24, -1.15, -0.04], "Ge10": [-1.22, 1.39, 1.62], "Ge15": [1.35, -1.19, 1.69], "Si3": [-2.13, -2.39, 0.47], "O155": [-1.78, -1.51, -3.01], "Si7": [3.03, -2.46, 0.61], "O115": [2.94, 2.59, -0.76], "Si1": [-2.51, 3.13, 0.53], "Si19": [-2.58, 0.08, 3.12], "O113": [-2.37, -3.24, -0.91], "Si18": [0.13, 2.76, 3.09], "Si20": [0.24, -2.63, 3.25], "O117": [2.69, -3.12, -0.85], "Ge23": [2.84, 0.12, 3.1], "O152": [1.01, 3.36, -2.34], "O109": [-1.3, 4.2, 0.27]}, "PBEsol's initial-state changes of the near atoms' lines, with no hole, eV": {"Si4 2p": -1.01, "O110 1s": -0.67, "Ge10 2p": -0.55, "Ge15 2p": -0.55, "Si3 2p": -0.36, "O155 1s": 0.0, "Si7 2p": -0.31, "O115 1s": -0.17, "Si1 2p": -0.32, "Si19 2p": -0.32, "O113 1s": -0.16, "Si18 2p": -0.29, "Si20 2p": -0.32, "O117 1s": -0.23, "Ge23 2p": -0.28, "O152 1s": -0.16, "O109 1s": -0.24}}], "agreement_of_the_functionals_on_the_changes": {"margin": 0.1, "all methods": {"on_each_atom's_sign": {"agree": 3, "disagree": 0}, "on_each_pair's_order": {"agree": 3, "disagree": 0}}, "r²SCAN against HSE06": {"on_each_atom's_sign": {"agree": 3, "disagree": 0}, "on_each_pair's_order": {"agree": 3, "disagree": 0}, "mean_difference": 0.0233, "mean_absolute_difference_as_percent_of_the_mean_size": 2.7, "mean_absolute_difference_in_changes_between_atoms_as_percent_of_their_mean_size": 3.6}, "PBEsol against HSE06": {"on_each_atom's_sign": {"agree": 2, "disagree": 0}, "on_each_pair's_order": {"agree": 1, "disagree": 0}, "mean_difference": 0.2, "mean_absolute_difference_as_percent_of_the_mean_size": 15.9, "mean_absolute_difference_in_changes_between_atoms_as_percent_of_their_mean_size": 13.6}}, "median minutes for one hole on 32 CPUs, with each functional starting from the last one's orbitals": {"PBEsol": 14.3, "r²SCAN": 11.7, "HSE06": 75.9}, "run_times": ["single points of the ground state in VASP, in PBEsol, then r²SCAN, then HSE06, 3 runs (288 to 289 atoms): 5,301 to 14,144 s each on 32 vCPUs (AMD EPYC, Intel Xeon).", "single points with a core hole in VASP, in PBEsol, then r²SCAN, then HSE06, 21 runs (288 to 289 atoms): 3,686 to 14,629 s each on 32 vCPUs (AMD EPYC, Intel Xeon).", "single points with a core hole and no empty bands in VASP, from PBEsol's ground state, in PBEsol, then r²SCAN, 3 runs (289 atoms): 1,570 to 3,064 s each on 32 vCPUs (AMD EPYC, Intel Xeon).", "single points with a core hole in VASP, in PBEsol, then r²SCAN (288 atoms): 3,107 s on 32 vCPUs (AMD EPYC)."]}